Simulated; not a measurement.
{"material": "amorphous Si₉₅H₅ at 2.243 g/cm³", "nominal_atomic_percent": {"H": 5.0, "Si": 95.0}, "how_its_cells_were_made": "Learned potentials (NEPs) cooled 6 melts of about 104 atoms (starting temperature 2100 to 2300 K) at 4.7 to 300 K/ps, at the stated density. Of several coolings of each, the amorphous one of lowest energy was annealed by the learned potential PET-MAD. The amorphous ones were 2 from NEP89 and 4 from the NEP fitted to PBEsol. VASP, in r²SCAN+rVV10 without spin, then relaxed each glass's atoms at 0 K. Springs hindered gas molecules from forming while it was hot. The density is an input. So fast a quench leaves far more dangling bonds than a real film has, and the composition may really crystallise or unmix.", "cell": "Number 3 of 6. One cell's values scatter about the glass's.", "atoms_in_the_cell": {"H": 6, "Si": 99}, "structure": {"method": "A learned potential's quench, last relaxed in r²SCAN+rVV10 by our DFT code.", "cubic_cell_side_angstrom": 12.73, "positions_angstrom": {"H": [[11.22, 3.32, 4.15], [9.3, 4.85, 4.94], [0.29, 6.23, 4.18], [0.96, 4.82, 5.37], [0.22, 6.02, 1.8], [9.53, 8.91, 0.71]], "Si": [[0.7, 10.79, 5.62], [6.63, 9.81, 4.98], [2.82, 10.2, 4.64], [12.26, 8.72, 11.08], [7.44, 0.67, 3.71], [11.05, 5.29, 9.35], [2.32, 1.48, 7.97], [6.92, 12.39, 1.68], [7.25, 9.31, 2.66], [6.1, 5.21, 1.39], [4.34, 2.71, 7.78], [5.62, 9.65, 10.41], [0.36, 0.17, 4.75], [11.78, 12.32, 0.14], [10.91, 11.34, 2.05], [9.56, 1.7, 6.86], [0.31, 10.82, 7.94], [10.7, 2.53, 2.98], [9.07, 4.41, 10.12], [12.11, 9.3, 2.29], [8.61, 10.87, 1.33], [2.47, 1.77, 12.69], [3.82, 1.59, 3.38], [9.91, 8.67, 5.07], [4.72, 11.56, 11.5], [12.35, 1.29, 10.35], [11.49, 12.14, 9.23], [3.13, 7.36, 11.43], [3.08, 7.84, 4.55], [5.28, 8.12, 12.11], [8.3, 0.63, 10.79], [10.38, 7.9, 1.46], [11.98, 3.17, 1.09], [4.97, 6.49, 5.24], [12.27, 3.31, 9.18], [1.81, 0.41, 3.0], [4.29, 1.03, 1.17], [6.04, 12.36, 8.38], [9.94, 6.91, 6.55], [6.33, 1.43, 0.28], [1.09, 0.18, 11.84], [4.25, 10.99, 7.67], [9.22, 0.03, 5.12], [11.12, 10.84, 11.17], [6.81, 6.0, 3.6], [1.28, 2.36, 1.81], [8.69, 7.84, 9.67], [8.05, 11.18, 8.11], [10.73, 7.63, 8.62], [4.74, 11.36, 1.23], [0.85, 7.29, 5.08], [5.75, 5.21, 10.05], [6.01, 1.47, 6.91], [11.04, 1.75, 12.24], [8.36, 2.7, 2.97], [2.88, 3.43, 11.18], [7.96, 4.23, 4.68], [5.91, 0.8, 10.69], [12.19, 9.1, 4.59], [4.8, 8.78, 8.36], [11.66, 2.87, 6.95], [5.21, 8.99, 1.52], [11.04, 0.28, 3.69], [11.44, 5.23, 7.04], [3.88, 4.61, 6.4], [2.04, 3.81, 5.19], [0.93, 1.94, 6.14], [9.39, 0.24, 8.69], [0.08, 8.57, 8.74], [2.46, 11.28, 10.91], [8.85, 11.17, 11.71], [7.67, 3.1, 6.76], [2.37, 5.35, 12.43], [7.49, 3.31, 0.89], [1.61, 9.21, 1.39], [7.44, 4.74, 8.48], [0.65, 6.66, 7.34], [1.78, 3.46, 9.17], [2.32, 11.87, 8.63], [8.9, 6.32, 11.41], [2.51, 5.46, 8.08], [4.77, 11.21, 5.39], [2.77, 3.67, 3.02], [3.94, 6.75, 9.34], [5.4, 0.68, 4.83], [6.18, 8.01, 6.57], [11.14, 6.84, 12.22], [3.7, 5.39, 1.66], [8.7, 7.6, 3.22], [8.94, 2.7, 11.75], [4.91, 2.99, 10.09], [8.65, 10.57, 5.9], [7.85, 9.91, 10.06], [1.71, 9.19, 11.78], [2.63, 11.03, 2.41], [3.32, 7.72, 2.26], [0.03, 5.35, 0.46], [7.91, 6.84, 7.66], [6.64, 6.26, 12.09]]}}, "density": {"method": "It's an input.", "g_per_cm3": 2.24}, "pressure": {"method": "The static pressure at that density, in r²SCAN+rVV10 by our DFT code.", "known_error": "It was within 1.5 GPa of VASP's in 19 films. It depends on the quench, and isn't a prediction of a deposited film's stress.", "gpa": 0.3}, "thermal_conductivity": {"method": "Calculated by the harmonic theory of Allen and Feldman, in r²SCAN+rVV10 without spin, by our plane-wave PAW DFT code. That relaxed the cell's atoms again at its volume, to 0.003 eV/Å, and found its force constants by perturbation theory, at 500 eV and the k-point (¼, ¼, ¼). They were interpolated to 4×4×4 wavevectors. The long-ranged forces of the Born charges are left out in this cell, where the filled and empty levels at that k-point, which may be a defect's, lie within 0.5 eV, and the levels there are smeared by 0.05 eV. A mode's diffusivity sums its couplings to the others by the heat flux, and we gave that sum's delta function a Gaussian's standard deviation of 1.1 meV, which is four spacings of the lower half of the modes. The modes have Bose–Einstein statistics, and the structure is frozen at every temperature. Anharmonicity, the long free paths of sound waves, any electrons' heat and a film's interfaces are left out.", "known_error": "It failed its check, and can read far too low. For 17 films of silicon nitride, silicon and carbon at room temperature, it gave a median 0.7 of the measured value, and 0.4 to 1.0 for eight in ten. It told them apart no better than one constant does. Hydrogenated silicon came out at a third of the measured value, and a bulk diamond-like carbon at under a tenth. Three carbon films read 0.8 to 1.5 at room temperature, and 0.4 to 0.9 at 100 K.", "cautions": ["Some of these results are doubtful; see the notes after them."], "at_300_k_w_per_m_k": 0.839, "along_x_y_and_z_at_300_k_w_per_m_k": [0.878, 0.859, 0.779], "by_temperature_w_per_m_k": {"100 K": 0.505, "150 K": 0.665, "200 K": 0.755, "250 K": 0.807, "300 K": 0.839, "400 K": 0.874, "500 K": 0.892, "600 K": 0.901}, "notes_on_the_results": {"cautions": ["In this cell, halving or doubling the Gaussian changes the value at 300 K by 14%.", "In this cell, halving or doubling the Gaussian changes the value at 100 K by 20%."]}}, "run_times": ["r²SCAN+rVV10 relaxation, perturbation theory and Allen–Feldman sums in our DFT code (105 atoms): 1,489 s on 16 vCPUs (AMD EPYC)."]}